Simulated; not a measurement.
{"formula": "SrYO(BO3)", "space_group": "Pnma", "property": "refractive index and optical absorption", "method": {"name": "r²SCAN by independent particles, moved to HSE06's gap, without excitons, local fields, phonons or spin–orbit coupling", "program": "dft", "known_error": "In our tests on 54 crystals with direct gaps over 1.2 eV, it missed the refractive index measured below the gap by 3% on average, while Abbe numbers were about a quarter too high, and absorption near the edge was often only half the measured."}, "notes": ["The remaining notes are on the crystal's structure and ground state.", "The gap in r²SCAN is typically 20 to 30% too narrow, by our tests."], "structure": {"cell": {"a": 10.925, "b": 3.643, "c": 9.628}, "sites": [["Sr", "4c", 0.0843, 0.25, 0.1561], ["Y", "4c", 0.1097, 0.25, 0.5828], ["B", "4c", 0.2059, 0.25, 0.8645], ["O", "4c", 0.0019, 0.25, 0.3855], ["O", "4c", 0.0786, 0.25, 0.8605], ["O", "4c", 0.2655, 0.25, 0.9907], ["O", "4c", 0.2701, 0.25, 0.7406]], "relaxed_in": "r²SCAN", "starting_structure": "a guess, made by putting other elements into another crystal's structure, and relaxing or resizing it with learned potentials"}, "values": {"refractive_index_at_long_wavelengths": 1.74, "electronic_permittivity": 3.03, "refractive_index_at_589_nm": 1.76, "refractive_index_at_589_nm_by_polarisation": {"along a": 1.76, "along b": 1.74, "along c": 1.77}, "birefringence_at_long_wavelengths": 0.023, "birefringence_at_589_nm": 0.024, "abbe_number": 57, "onset_of_direct_absorption_at_1_per_μm_eV": 6.23, "onset_above_band_gap_eV": 0.32, "onset_of_direct_absorption_at_10_per_μm_eV": 7.45, "direct_absorption_at_589_nm_per_μm": 0, "efficiency_of_an_ideal_solar_cell_0.5_μm_thick_by_direct_absorption_percent": 0.0}, "ground_state": {"method": "r²SCAN", "program": "dft", "energy_above_hull_meV_per_atom": 0, "magnetic_order": "none"}, "notes_on_the_results": {"notes": ["Every transition is moved up by 1.10 eV, which makes the least direct gap 5.90 eV, as in HSE06. That is also its band gap.", "The transition across r²SCAN's least direct gap, at Γ, is weak: its Kane energy 2|p|²/m is 0.32 eV, as a mean over polarisations (0.00 along a, 0.00 along b and 0.96 along c). That is summed over the 2 transitions within about 0.03 eV of the lowest. The first transition at that point whose mean Kane energy is 1 eV or more lies 1.72 eV higher.", "Direct absorption that is under 1 per μm, but can still matter in a thick piece, begins at the least direct gap of 5.90 eV.", "Some polarisation reaches 1 per μm at 6.10 eV, and at 6.59 eV all of them do, a spread of 0.49 eV. By axis, it is first reached at 6.27 eV along a, 6.59 eV along b and 6.10 eV along c.", "Up to 13 eV, the mean ε₂, smoothed, has peaks of 4.2 at 10.3 eV and 4.0 at 11.4 eV.", "The onsets share the error of HSE06's gap. In our tests on crystals other than halides to which it gave 4 to 6 eV, HSE06 missed 14 measured band gaps by 0.4 eV on average, nearly always too narrow, and 28 edges of absorption by as much, either way."]}, "run_times": {"this_property": ["HSE06 single point with band energies (28 atoms, 12 k-points, bands at 5 k-points): 31 s on 16 vCPUs (AMD EPYC).", "r²SCAN single point with independent-particle optics, 2 runs (28 atoms, 60 k-points): 39 s (1 k-point for the optics, 93 empty bands) and 9.3 min (123 empty bands) on 4 vCPUs (AMD EPYC).", "Together these used 48 vCPU-minutes."]}}